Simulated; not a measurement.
{"material": "amorphous Hf₀.₈P₀.₂O₂.₁ on monolayer WSe₂", "family": "amorphous insulators on monolayer channels", "design": {"channel": "WSe2", "host": "Hf", "guest": "P", "share": 0.2, "nitrogen": 0}, "what": "one periodic stack of amorphous Hf₀.₈P₀.₂O₂.₁ and monolayer WSe₂, with two interfaces", "formula": "Hf32W12H8O88P8Se24", "method": "A stack is periodic, with one perfect trigonal prismatic sheet of 12 formula units between the two faces of a film of the insulator. The film was melted and quenched alone by the learned potential PET-MAD, with every mass set to 25 u, and four hydrogens on each face, which extra anions balance (two H₂O in an oxide). Restraints kept it within 21 Å, the anions apart, and each hydrogen on an anion near its face. That potential, with D3's dispersion, laid the sheet on the film and set the stack's height. Then r²SCAN+rVV10 relaxed its atoms for up to about eight steps at Γ, and r²SCAN at one other k-point lined up the sheet and the film's middle by the potentials at their atoms. The insulator's edges are medians over 6 cells of the glass alone, which PET-MAD quenched and r²SCAN relaxed. They are from PBE0 with 1/ε∞ of exact exchange, in one snapshot of PET-MAD's zero-point and 300 K vibrations. The sheet is cut from the 2H crystal, as r²SCAN+rVV10 relaxes that. Its edges are the free sheet's in HSE06, each moved as spin–orbit coupling moves r²SCAN's. The code is our DFT code, but for the crystal, the spin–orbit shifts and the glass's ε∞, which are VASP's.", "check_against_measurements": {"summary": "This method failed its check, against 20 barriers for holes by photoemission on MoS₂ and WS₂ of one or more layers. A change of insulator was 1.31 eV off (root mean square), where 0.5 was allowed and predicting no change gives 1.28. The values were 1.0 eV off, and the worst, one each of TiO₂ and ZnO, 2.5 eV. Three changes of channel on silica were 0.95 eV off, against 0.57. Six conduction edges by internal photoemission were from 0.4 eV too low to 1.4 eV too high. These figures are from before hydrogen was tethered to the anions in the melt. The channel's gap, which the barrier for electrons subtracts, is unchecked, as are the density, the permittivity and the bonds.", "properties": {}}, "caveats": ["The barriers rest on the dipoles of the film's faces, which the potential and the assumed amount of hydrogen set, and the standard errors leave that out. The potential feels no long-range field, and nothing keeps a film unpolarised. So a stack's barriers are for the film's middle, between faces whose own can differ by 2 eV. An insulator that is grown on a sheet may meet it quite differently, and its screening of the sheet's gap isn't included.", "A stack has a gap if r²SCAN gives it over 0.3 eV at its one k-point. The others are averaged in, and the mean is unsound if they are the majority.", "By our own rule, a cell is partly crystallised if its cations' strongest Bragg peak is over half a perfect crystal's. Glassy ones have 0.15 to 0.4 of it, and some lie between.", "The hybrid's gaps of these glasses can miss those of real films by about 2 eV either way. Silica's is 9.9 eV against a measured 8.9 (Afanas'ev and Stesmans, 2000).", "The quick quench leaves defects in some films, such as molecules of water, or silicon with under four anions."], "this_stack": {"electron_barrier_ev": 1.202, "hole_barrier_ev": 3.992, "r2scan_gap_at_one_k_point_ev": 2.312}, "mean_of_all_stacks": {"electron_barrier_ev": 1.611, "hole_barrier_ev": 3.583, "percent_with_a_gap": 100.0}, "partly_crystallised": false, "strongest_bragg_peak_of_the_cations": 0.23, "closest_pair_across_without_hydrogen": {"atoms": "Se–O", "angstrom": 3.04}, "hydrogens_on_no_anion": 0, "oxygens_with_two_or_more_hydrogens": 1, "quench_ps": 13.8, "structure_from_learned_potential": {"lattice_angstrom": [[11.424, 0.0, 0.0], [-5.712, 9.894, 0.0], [0.0, 0.0, 25.525]], "sites_fractional": [["W", 0.1619, 0.67, 0.0609], ["Se", 0.8299, 0.3376, 0.9954], ["Se", 0.8284, 0.3364, 0.1259], ["W", 0.3272, 0.0021, 0.0603], ["Se", 0.9962, 0.6704, 0.9955], ["Se", 0.9956, 0.6703, 0.1264], ["W", 0.1614, 0.1695, 0.0609], ["Se", 0.8292, 0.8366, 0.9957], ["Se", 0.8294, 0.8372, 0.1265], ["W", 0.3284, 0.5043, 0.0609], ["Se", 0.9959, 0.1706, 0.9955], ["Se", 0.9955, 0.1704, 0.1261], ["W", 0.4955, 0.8374, 0.0612], ["Se", 0.1626, 0.504, 0.9955], ["Se", 0.1619, 0.5036, 0.1264], ["W", 0.4952, 0.3377, 0.0602], ["Se", 0.1613, 0.0032, 0.9954], ["Se", 0.1623, 0.0035, 0.1261], ["W", 0.6629, 0.6712, 0.0612], ["Se", 0.3279, 0.3371, 0.9958], ["Se", 0.3289, 0.3373, 0.1255], ["W", 0.8297, 0.0036, 0.0607], ["Se", 0.4959, 0.6713, 0.9967], ["Se", 0.4955, 0.6705, 0.1263], ["W", 0.6631, 0.1703, 0.0603], ["Se", 0.3287, 0.8359, 0.9955], ["Se", 0.3284, 0.8374, 0.1261], ["W", 0.8301, 0.504, 0.0609], ["Se", 0.4955, 0.1701, 0.9954], ["Se", 0.494, 0.1704, 0.1241], ["W", 0.9957, 0.8367, 0.061], ["Se", 0.6631, 0.5046, 0.9959], ["Se", 0.6621, 0.5032, 0.1258], ["W", 0.9959, 0.3374, 0.0608], ["Se", 0.6625, 0.0031, 0.9956], ["Se", 0.6632, 0.004, 0.1255], ["Hf", 0.3337, 0.6007, 0.5112], ["Hf", 0.2557, 0.8824, 0.4831], ["O", 0.2614, 0.7279, 0.5198], ["O", 0.726, 0.3426, 0.3211], ["O", 0.7802, 0.8878, 0.3281], ["O", 0.0463, 0.4538, 0.2703], ["O", 0.0778, 0.309, 0.638], ["O", 0.4444, 0.5474, 0.6406], ["Hf", 0.8081, 0.4997, 0.6793], ["Hf", 0.6041, 0.1452, 0.3015], ["O", 0.5239, 0.4608, 0.785], ["O", 0.6267, 0.1371, 0.2263], ["O", 0.8521, 0.7119, 0.2749], ["Hf", 0.8812, 0.0281, 0.4811], ["O", 0.8877, 0.5477, 0.5124], ["O", 0.8759, 0.784, 0.7998], ["O", 0.1045, 0.6276, 0.8554], ["P", 0.348, 0.0455, 0.7761], ["O", 0.2479, 0.2774, 0.4482], ["O", 0.0025, 0.6719, 0.6389], ["O", 0.3951, 0.6647, 0.7968], ["O", 0.0053, 0.9395, 0.4893], ["O", 0.2927, 0.0186, 0.7181], ["O", 0.9617, 0.0296, 0.404], ["O", 0.0576, 0.2754, 0.7442], ["O", 0.957, 0.8709, 0.6076], ["O", 0.051, 0.0151, 0.7179], ["O", 0.1634, 0.5601, 0.6655], ["O", 0.6165, 0.5205, 0.3644], ["Hf", 0.3591, 0.2006, 0.445], ["O", 0.2595, 0.4208, 0.3515], ["O", 0.9175, 0.3821, 0.6755], ["O", 0.221, 0.0231, 0.624], ["O", 0.2432, 0.0691, 0.8044], ["Hf", 0.2672, 0.8909, 0.3436], ["O", 0.486, 0.623, 0.3214], ["O", 0.863, 0.5666, 0.7579], ["Hf", 0.9395, 0.4108, 0.3343], ["O", 0.6449, 0.5077, 0.6872], ["P", 0.6838, 0.7309, 0.5038], ["O", 0.5271, 0.783, 0.3956], ["P", 0.9515, 0.2159, 0.7875], ["O", 0.0067, 0.2238, 0.481], ["P", 0.4719, 0.6918, 0.6375], ["O", 0.6842, 0.3088, 0.7045], ["O", 0.4249, 0.3556, 0.2573], ["Hf", 0.1891, 0.6966, 0.6039], ["O", 0.2034, 0.2173, 0.5768], ["O", 0.5608, 0.3481, 0.4632], ["O", 0.4709, 0.5334, 0.8933], ["O", 0.6167, 0.793, 0.6209], ["O", 0.6614, 0.8808, 0.7704], ["O", 0.6333, 0.0093, 0.3385], ["Hf", 0.1816, 0.1894, 0.7592], ["Hf", 0.091, 0.8832, 0.6776], ["O", 0.767, 0.8622, 0.5343], ["O", 0.6514, 0.2265, 0.5341], ["Hf", 0.4755, 0.8326, 0.7577], ["O", 0.9719, 0.2696, 0.3754], ["O", 0.4817, 0.1796, 0.7739], ["O", 0.23, 0.0048, 0.4109], ["P", 0.9233, 0.7193, 0.7591], ["O", 0.4414, 0.7356, 0.6896], ["O", 0.8433, 0.4325, 0.4135], ["O", 0.459, 0.2416, 0.6484], ["Hf", 0.1404, 0.3646, 0.4221], ["Hf", 0.8441, 0.9177, 0.7482], ["O", 0.7493, 0.0369, 0.4288], ["Hf", 0.6655, 0.4114, 0.5338], ["Hf", 0.9125, 0.6896, 0.5715], ["O", 0.2816, 0.7397, 0.3171], ["O", 0.7245, 0.6316, 0.5261], ["O", 0.57, 0.1578, 0.3945], ["O", 0.2819, 0.4466, 0.5565], ["O", 0.4026, 0.0391, 0.3044], ["O", 0.9646, 0.6047, 0.328], ["O", 0.2376, 0.3256, 0.8187], ["P", 0.5857, 0.0726, 0.5369], ["Hf", 0.7806, 0.9846, 0.6075], ["O", 0.1135, 0.8074, 0.5506], ["O", 0.373, 0.9299, 0.7921], ["O", 0.4993, 0.3869, 0.5622], ["O", 0.4895, 0.0163, 0.5835], ["O", 0.7315, 0.7699, 0.4467], ["O", 0.0765, 0.7868, 0.7501], ["O", 0.9462, 0.0787, 0.7999], ["O", 0.5351, 0.6788, 0.5097], ["P", 0.0496, 0.4254, 0.6455], ["O", 0.955, 0.0874, 0.5624], ["O", 0.0392, 0.4608, 0.586], ["O", 0.1104, 0.5266, 0.3885], ["O", 0.3226, 0.3013, 0.7076], ["O", 0.5427, 0.0211, 0.6987], ["Hf", 0.6474, 0.366, 0.3905], ["Hf", 0.0074, 0.5525, 0.4546], ["O", 0.344, 0.8568, 0.4123], ["P", 0.9296, 0.7155, 0.3211], ["Hf", 0.4036, 0.5035, 0.8213], ["O", 0.8376, 0.201, 0.2929], ["O", 0.8643, 0.7289, 0.375], ["O", 0.8759, 0.7611, 0.7061], ["Hf", 0.0222, 0.895, 0.4133], ["O", 0.774, 0.5017, 0.6008], ["O", 0.8145, 0.193, 0.7709], ["O", 0.7604, 0.1419, 0.621], ["Hf", 0.8351, 0.069, 0.3543], ["Hf", 0.5541, 0.9759, 0.4125], ["O", 0.2821, 0.0618, 0.5099], ["O", 0.0805, 0.7537, 0.4428], ["O", 0.0727, 0.8549, 0.3307], ["Hf", 0.0859, 0.3079, 0.5539], ["Hf", 0.4101, 0.0474, 0.6507], ["O", 0.2642, 0.8419, 0.6525], ["Hf", 0.3706, 0.3499, 0.6179], ["Hf", 0.7381, 0.1657, 0.6957], ["Hf", 0.6611, 0.7243, 0.366], ["O", 0.6894, 0.0255, 0.5335], ["Hf", 0.4257, 0.4191, 0.3275], ["Hf", 0.3382, 0.6367, 0.3635], ["O", 0.8138, 0.0075, 0.6853], ["O", 0.3756, 0.6978, 0.5953], ["O", 0.4282, 0.2735, 0.3714], ["Hf", 0.5211, 0.3461, 0.7265], ["Hf", 0.1145, 0.0194, 0.5616], ["O", 0.3278, 0.5544, 0.4366], ["O", 0.489, 0.0045, 0.4883], ["O", 0.9975, 0.3058, 0.8377], ["O", 0.1115, 0.4661, 0.4894], ["H", 0.5565, 0.1163, 0.201], ["H", 0.1068, 0.5469, 0.2615], ["H", 0.8564, 0.2078, 0.2558], ["H", 0.4373, 0.3895, 0.2221], ["H", 0.0336, 0.5567, 0.8351], ["H", 0.151, 0.7013, 0.8311], ["H", 0.0942, 0.3323, 0.8426], ["H", 0.5494, 0.5292, 0.9036]]}, "structure_after_r2scan": {"lattice_angstrom": [[11.424, 0.0, 0.0], [-5.712, 9.894, 0.0], [0.0, 0.0, 25.525]], "sites_fractional": [["W", 0.1371, 0.6738, 0.0583], ["Se", 0.8044, 0.3406, 0.9928], ["Se", 0.8043, 0.3405, 0.124], ["W", 0.3026, 0.006, 0.0581], ["Se", 0.9707, 0.6736, 0.9928], ["Se", 0.9707, 0.6737, 0.124], ["W", 0.1372, 0.1735, 0.0586], ["Se", 0.8035, 0.8399, 0.9927], ["Se", 0.8038, 0.8405, 0.1239], ["W", 0.3038, 0.5076, 0.0585], ["Se", 0.9711, 0.174, 0.993], ["Se", 0.9701, 0.1735, 0.1238], ["W", 0.47, 0.8406, 0.0585], ["Se", 0.1374, 0.5072, 0.9928], ["Se", 0.1371, 0.5074, 0.124], ["W", 0.4701, 0.341, 0.0583], ["Se", 0.1364, 0.0068, 0.9928], ["Se", 0.1366, 0.0063, 0.1239], ["W", 0.6368, 0.6744, 0.0586], ["Se", 0.303, 0.3404, 0.993], ["Se", 0.3037, 0.3408, 0.1239], ["W", 0.8041, 0.0067, 0.0581], ["Se", 0.4699, 0.675, 0.9934], ["Se", 0.4703, 0.6742, 0.1242], ["W", 0.6379, 0.174, 0.0583], ["Se", 0.3034, 0.84, 0.9927], ["Se", 0.3033, 0.8404, 0.124], ["W", 0.8047, 0.507, 0.0586], ["Se", 0.4703, 0.1737, 0.993], ["Se", 0.469, 0.1734, 0.1228], ["W", 0.97, 0.8399, 0.0584], ["Se", 0.6381, 0.5075, 0.9937], ["Se", 0.6374, 0.5074, 0.1239], ["W", 0.9707, 0.3407, 0.0584], ["Se", 0.637, 0.0069, 0.9928], ["Se", 0.6379, 0.0064, 0.1233], ["Hf", 0.3409, 0.6002, 0.5119], ["Hf", 0.2655, 0.8829, 0.4836], ["O", 0.2651, 0.7252, 0.5197], ["O", 0.7326, 0.3426, 0.3227], ["O", 0.7959, 0.8947, 0.3303], ["O", 0.0614, 0.4567, 0.2739], ["O", 0.0907, 0.3106, 0.6391], ["O", 0.4506, 0.5467, 0.6415], ["Hf", 0.8159, 0.4991, 0.6792], ["Hf", 0.6079, 0.1467, 0.3014], ["O", 0.527, 0.4576, 0.7842], ["O", 0.6211, 0.1471, 0.2267], ["O", 0.8229, 0.6976, 0.2882], ["Hf", 0.8837, 0.0277, 0.4819], ["O", 0.8999, 0.5488, 0.5144], ["O", 0.8842, 0.7814, 0.8005], ["O", 0.1143, 0.6278, 0.8565], ["P", 0.3549, 0.0443, 0.7763], ["O", 0.2578, 0.2803, 0.4499], ["O", 0.0088, 0.6719, 0.6383], ["O", 0.4014, 0.6633, 0.7964], ["O", 0.01, 0.9375, 0.4906], ["O", 0.2997, 0.0177, 0.7181], ["O", 0.9692, 0.0335, 0.406], ["O", 0.0607, 0.2696, 0.7449], ["O", 0.9628, 0.8726, 0.6087], ["O", 0.0574, 0.0146, 0.7191], ["O", 0.17, 0.5603, 0.6665], ["O", 0.6211, 0.5169, 0.3668], ["Hf", 0.3668, 0.2011, 0.4451], ["O", 0.2694, 0.4192, 0.3529], ["O", 0.926, 0.3796, 0.6761], ["O", 0.2278, 0.0225, 0.6246], ["O", 0.2504, 0.0679, 0.8047], ["Hf", 0.2649, 0.8831, 0.3446], ["O", 0.4954, 0.6196, 0.3194], ["O", 0.871, 0.5651, 0.7577], ["Hf", 0.9469, 0.4125, 0.3353], ["O", 0.6528, 0.5065, 0.688], ["P", 0.6906, 0.7301, 0.5028], ["O", 0.5369, 0.7832, 0.3919], ["P", 0.9563, 0.2125, 0.7889], ["O", 0.0148, 0.2221, 0.4814], ["P", 0.4778, 0.6912, 0.638], ["O", 0.6926, 0.3078, 0.704], ["O", 0.4309, 0.3469, 0.2583], ["Hf", 0.1942, 0.696, 0.604], ["O", 0.2115, 0.2165, 0.5766], ["O", 0.5673, 0.3447, 0.4646], ["O", 0.4783, 0.5373, 0.8926], ["O", 0.6224, 0.7916, 0.621], ["O", 0.6675, 0.8801, 0.7706], ["O", 0.6434, 0.013, 0.3372], ["Hf", 0.1905, 0.1899, 0.7597], ["Hf", 0.0978, 0.8842, 0.6784], ["O", 0.7758, 0.8574, 0.5356], ["O", 0.662, 0.2249, 0.5342], ["Hf", 0.4808, 0.8308, 0.7586], ["O", 0.9805, 0.2722, 0.3765], ["O", 0.4889, 0.178, 0.7743], ["O", 0.235, 0.0049, 0.4108], ["P", 0.9311, 0.7175, 0.7594], ["O", 0.4479, 0.7366, 0.6898], ["O", 0.8535, 0.437, 0.4145], ["O", 0.466, 0.2392, 0.6489], ["Hf", 0.1489, 0.365, 0.4227], ["Hf", 0.8502, 0.9151, 0.7502], ["O", 0.7547, 0.0408, 0.4291], ["Hf", 0.6722, 0.4094, 0.5346], ["Hf", 0.9183, 0.6911, 0.5713], ["O", 0.2876, 0.7369, 0.3181], ["O", 0.7309, 0.6274, 0.5219], ["O", 0.5782, 0.1583, 0.3949], ["O", 0.29, 0.4449, 0.5565], ["O", 0.4064, 0.0323, 0.3093], ["O", 0.9688, 0.6051, 0.3266], ["O", 0.2433, 0.3237, 0.8187], ["P", 0.5953, 0.0708, 0.5368], ["Hf", 0.7909, 0.9811, 0.6087], ["O", 0.1205, 0.8097, 0.5513], ["O", 0.3789, 0.9283, 0.7924], ["O", 0.5075, 0.384, 0.5642], ["O", 0.4984, 0.0153, 0.5833], ["O", 0.7362, 0.7762, 0.4461], ["O", 0.0843, 0.7861, 0.7503], ["O", 0.9494, 0.0751, 0.8018], ["O", 0.5418, 0.6774, 0.5102], ["P", 0.0588, 0.4246, 0.6465], ["O", 0.9628, 0.0874, 0.5629], ["O", 0.0459, 0.4583, 0.587], ["O", 0.1174, 0.5273, 0.3897], ["O", 0.3292, 0.2991, 0.7068], ["O", 0.5505, 0.0223, 0.6987], ["Hf", 0.6562, 0.3656, 0.392], ["Hf", 0.0185, 0.5549, 0.456], ["O", 0.3501, 0.8571, 0.4126], ["P", 0.9266, 0.711, 0.3262], ["Hf", 0.4096, 0.5018, 0.8218], ["O", 0.8462, 0.2053, 0.293], ["O", 0.8724, 0.723, 0.3827], ["O", 0.883, 0.7597, 0.7066], ["Hf", 0.0289, 0.8987, 0.4153], ["O", 0.7788, 0.5051, 0.6012], ["O", 0.8201, 0.191, 0.7719], ["O", 0.771, 0.1395, 0.622], ["Hf", 0.8432, 0.0734, 0.355], ["Hf", 0.5599, 0.9742, 0.41], ["O", 0.2899, 0.0612, 0.5102], ["O", 0.0905, 0.7551, 0.443], ["O", 0.0686, 0.8518, 0.3302], ["Hf", 0.0936, 0.3072, 0.5542], ["Hf", 0.4178, 0.0461, 0.6507], ["O", 0.2713, 0.8412, 0.6522], ["Hf", 0.3755, 0.3488, 0.6187], ["Hf", 0.7463, 0.1641, 0.6962], ["Hf", 0.6734, 0.7224, 0.3621], ["O", 0.6992, 0.0234, 0.5342], ["Hf", 0.4338, 0.4166, 0.3269], ["Hf", 0.3487, 0.6348, 0.3625], ["O", 0.8223, 0.0031, 0.6862], ["O", 0.3811, 0.6961, 0.5955], ["O", 0.4352, 0.2719, 0.3723], ["Hf", 0.5289, 0.3438, 0.7266], ["Hf", 0.1218, 0.0185, 0.5621], ["O", 0.3348, 0.5583, 0.4369], ["O", 0.4996, 0.0024, 0.488], ["O", 0.0017, 0.3033, 0.8387], ["O", 0.1196, 0.464, 0.4907], ["H", 0.5652, 0.1423, 0.1976], ["H", 0.1191, 0.5466, 0.2608], ["H", 0.8717, 0.2142, 0.2565], ["H", 0.414, 0.3504, 0.2216], ["H", 0.0479, 0.5535, 0.8358], ["H", 0.1603, 0.7006, 0.8318], ["H", 0.0964, 0.3274, 0.8457], ["H", 0.5478, 0.5243, 0.9081]]}, "definitions": "The barrier for holes is the channel's valence edge less the insulator's, and that for electrons is the insulator's conduction edge less the channel's. By our own rule, the glass's valence edge passes over one filled level for every 20 anions, which in oxides usually puts it 0.2 to 0.7 eV under the highest, and with nitrogen can put it further. Its conduction edge passes over up to as many empty levels that are spread over fewer than ten atoms.", "run_times": ["r²SCAN and HSE06 on the channel in our DFT code, 2 runs (3 to 12 atoms): 24 to 45 s each on 16 vCPUs (AMD EPYC, Intel Xeon).", "melt, quench and vibrations of the glass with PET-MAD, 6 runs (93 atoms): 1,009 to 1,897 s each on 4 vCPUs (AMD EPYC, Intel Xeon).", "r²SCAN relaxation of the glass in our DFT code, 6 runs (93 atoms): 113 to 845 s each on 16 vCPUs (AMD EPYC).", "levels of the glass in our DFT code, once with HSE06 and twice with dielectric-dependent PBE0, 6 runs (93 atoms): 370 to 1,429 s each on 16 vCPUs (AMD EPYC, Intel Xeon).", "melt and quench of the film with PET-MAD, 16 runs (136 atoms): 2,160 to 2,617 s each on 4 vCPUs (AMD EPYC).", "relaxation of the sheet on the film with PET-MAD and D3, 16 runs (172 atoms): 290 to 881 s each on 4 vCPUs (AMD EPYC, Intel Xeon).", "r²SCAN+rVV10 relaxation of the stack in our DFT code, 16 runs (172 atoms): 101 to 336 s each on 16 vCPUs (AMD EPYC, Intel Xeon)."]}